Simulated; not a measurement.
{"formula": "K2CoSi4O10", "space_group": "P-1", "property": "magnetic ground state among collinear orders", "method": {"name": "r²SCAN+U (U = 2.3 eV on Co)", "program": "dft", "known_error": "On oxides and halides with a U in our tests, it told rightly whether a magnet has a net moment or is an antiferromagnet in 158 of 184, missed measured ordered moments by 0.3 μB on average, and gave an order to 10 of 11 that really have none. Its competing phases and elements may have used any of our builds. Put on one zero, their energies agreed within 0.13 meV per atom in nine of ten, but about one magnetic run in fifty ended in another state."}, "notes": ["The moments are spins alone, and a site's is that within a sphere whose radius is about 0.4 of its atom's shortest bond.", "A label such as O2 counts that element's sites, in the structure's order.", "In our tests on oxides, the gap in r²SCAN with a U missed measured ones by 0.5 eV on average, and was about as often too wide as too narrow."], "caution": "Some of these results are doubtful; see the notes after them.", "structure": {"cell": {"a": 7.101, "b": 8.172, "c": 9.973, "alpha": 105.16, "beta": 101.06, "gamma": 112.85}, "sites": [["K", "2i", 0.1729, 0.3113, -0.0012], ["K", "2i", 0.2312, 0.7325, 0.4163], ["Co", "2i", 0.2558, 0.1963, 0.5983], ["Si", "2i", 0.1165, 0.8796, 0.7371], ["Si", "2i", 0.2768, 0.6002, 0.7873], ["Si", "2i", 0.3083, 0.1294, 0.2637], ["Si", "2i", 0.4243, 0.8102, 0.1295], ["O", "2i", 0.0761, 0.1256, 0.1929], ["O", "2i", 0.0902, 0.9294, 0.5935], ["O", "2i", 0.1177, 0.6725, 0.7048], ["O", "2i", 0.1742, 0.3754, 0.7165], ["O", "2i", 0.2786, 0.9185, 0.1691], ["O", "2i", 0.2873, 0.659, 0.9599], ["O", "2i", 0.3425, 0.0378, 0.8712], ["O", "2i", 0.3738, 0.1731, 0.434], ["O", "2i", 0.4536, 0.7006, 0.2346], ["O", "2i", 0.4798, 0.2862, 0.2167]], "relaxed_in": "r²SCAN+U (U = 2.3 eV on Co)", "starting_structure": "a guess, made by putting other elements into another crystal's structure, and relaxing or resizing it with learned potentials"}, "values": {"magnetic_order": "ferromagnetic", "kind_of_order_is_decided_in_this_method": false, "net_moment_μB_per_formula_unit": 3.0, "magnetisation_T": 0.14, "site_moments_μB": {"Co": 2.56, "O2": 0.05, "O9": 0.03}, "list_of_orders": [{"order": "spins opposed in none of the Co–Co pairs at 3.50 Å, all at 5.84 Å, none at 5.90 Å and all at 7.49 Å", "energy_meV_per_magnetic_atom": 0.0}, {"order": "spins opposed in none of the Co–Co pairs at 3.50 Å, all at 5.84 Å, none at 5.90 Å and none at 7.49 Å", "energy_meV_per_magnetic_atom": 0.0}, {"order": "spins opposed in none of the Co–Co pairs at 3.50 Å, none at 5.84 Å, all at 5.90 Å and all at 7.49 Å", "energy_meV_per_magnetic_atom": 0.0}, {"order": "spins opposed in none of the Co–Co pairs at 3.50 Å, none at 5.84 Å, all at 5.90 Å and none at 7.49 Å", "energy_meV_per_magnetic_atom": 0.0}, {"order": "parallel spins", "energy_meV_per_magnetic_atom": 0}, {"order": "spins opposed in all of the Co–Co pairs at 3.50 Å, none at 5.84 Å, all at 5.90 Å and all at 7.49 Å", "energy_meV_per_magnetic_atom": 0.6}]}, "ground_state": {"method": "r²SCAN+U", "program": "dft", "energy_above_hull_meV_per_atom": 0}, "notes_on_the_results": {"notes": ["By their coarse meshes of k-points, the list's energies can be several meV off.", "The lowest orders that were compared lie within 1 meV per magnetic atom of each other, so in this method the crystal would order only below about 10 K, if at all, unless other pairs of spins couple more strongly.", "The magnetic order is undecided, since the lowest states are too close to rank with confidence. One of them has opposed spins and no net moment, and the values are for another.", "This is the lowest state found from 17 collinear starts. The list's distances and energies, per Co, are from rougher runs with fewer k-points, on the structure relaxed from parallel spins. With the full k-points, and relaxed only where that promised a gain, the best other state lies within 0.1 meV per Co of it. In the rougher runs, an opposed order at +0.6 meV per Co has a gap in r²SCAN+U that is 0.07 eV wider than parallel spins'. The list leaves out further states, from 0.0 up.", "The electrons with a U may settle in several states, and this is the lowest that a search found in this cell."]}}